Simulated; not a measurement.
{"formula": "Li2PbF6", "space_group": "P-31m", "property": "spin–orbit splittings at the band edges", "method": {"name": "r²SCAN with spin–orbit coupling", "program": "dft", "known_error": "In our tests on 11 semiconductors with no atom heavier than tellurium, r²SCAN's split-off energies were typically 5% under the measured ones (in Carrier and Wei, arXiv:cond-mat/0403409), while its gaps are usually too narrow, and its spin splittings have had only one test against measurement (Sakano et al., arXiv:1205.3005)."}, "notes": ["The bands, and so the gap, were made self-consistent with spin–orbit coupling, with no atom moved.", "The crystal has an inversion, which with time reversal keeps every level twofold, so no band's spins are split.", "The remaining notes are on the crystal's structure and ground state.", "The gap of a halide in r²SCAN is typically 25 to 35% too narrow, by our tests."], "caution": "The crystal's structure or ground state is in some doubt; see the notes after the results.", "structure": {"cell": {"a": 5, "c": 4.667}, "sites": [["Li", "2c", "1/3", "2/3", 0], ["Pb", "1b", 0, 0, 0.5], ["F", "6k", 0.338, 0, 0.2392]], "relaxed_in": "r²SCAN", "starting_structure": "a calculated one, made by putting other elements into a structure from the Materials Project or the Crystallography Open Database and relaxing it with the learned potential PET-OMat"}, "values": {"r²SCAN_gap_without_the_coupling_eV": 3.91, "r²SCAN_gap_with_the_coupling_eV": 3.93, "valence_top_at": "M", "conduction_bottom_at": "Γ", "valence_spin_splitting_meV": 0, "valence_spin_splitting_coefficient_α_eV_Å": 0, "conduction_spin_splitting_meV": 0, "conduction_spin_splitting_coefficient_α_eV_Å": 0}, "ground_state": {"method": "r²SCAN", "program": "dft", "energy_above_hull_meV_per_atom": 0, "magnetic_order": "none"}, "notes_on_the_results": {"notes": ["Without the coupling, neither edge is a threefold level that lies clear of the other bands, so no split-off energy is given.", "The remaining notes are on the crystal's structure and ground state.", "Learned potentials relaxed some other structures of this formula and put them higher, and DFT didn't calculate them, so one may still be lower."]}, "run_times": {"this_property": ["r²SCAN+SOC single point with band energies (9 atoms, 96 k-points, with a search for the band edges over many further k-points): 12 s on 16 vCPUs (Intel Xeon)."]}}